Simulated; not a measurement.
{"series": "on hydroxylated α-Al₂O₃(0001), with 15.3 bridging OH per nm²: first M(C₅H₅)₃ binds at O–H and loses Cp as CpH; then H₂O replaces the grafted group's Cp with OH, releasing CpH (twice); and in this step the grafted group loses OH as H₂O to another O–H", "what_changes": "the central atom M", "about": "These values are gathered from the members' own records, and the series may have further members that aren't given here. A pair of members is compared in the methods that have both. The methods disagree on it if two put it in opposite orders, each by more than any stated margin, and it's otherwise too close to tell if one is within that margin. Signs are counted likewise. A percentage is null where the mean size is within the margin. Agreement between methods doesn't show that they're right.", "quantities": [{"quantity": "the barrier from the lowest earlier minimum on the surface to the saddle, in eV", "methods_and_checks": ["Plane-wave PAW DFT on slabs in VASP 6.6.1, with no zero-point terms. A learned potential proposed the structures, r²SCAN+rVV10 converged them, and any other method is a single point on those. This sort of step hasn't been checked against measurements. Where 17 of our saddles' energies from the gas were set against experiments, mostly for small molecules on silicon and metals, r²SCAN+rVV10 was off by 0.38 eV on average (70% of their mean size), and too low in 16. On the same structures the error was 0.30 eV (55%) in rev-vdW-DF2, 0.28 eV (51%) in RPBE. These checks, and any counts of repeated searches, are from calculations in our DFT code, another code. On our DFT code's structures for 81 cases, VASP's barriers and energies differed from that code's by a mean 0.016 eV in r²SCAN+rVV10 (1.4% of their mean size), by 0.009 eV or less in HSE06-D3(BJ) and RPBE (under 1%), and by 0.031 eV in rev-vdW-DF2 (3%). In the 38 quickest of 64 cases that were repeated whole, r²SCAN+rVV10's values differed by a median 0.013 eV (1%). But three of those searches ended with another path or site, and had values up to fourfold, or 1.5 eV, apart. RPBE has no dispersion term, so can put a state that dispersion binds, as it does a large adsorbed molecule, far too high. The methods' agreement is therefore also counted without it."], "members": [{"member": "La", "r²SCAN+rVV10": 0.54, "HSE06-D3(BJ)": 0.61, "rev-vdW-DF2": 0.57, "RPBE": 0.65}, {"member": "Y", "r²SCAN+rVV10": 0.63, "HSE06-D3(BJ)": 0.64, "rev-vdW-DF2": 0.62, "RPBE": 0.67}], "agreement": {"margin": 0.03, "all methods but RPBE": {"on_each_member's_sign": {"agree": 2, "disagree": 0}, "on_each_pair's_order": {"agree": 0, "disagree": 0, "too_close_to_tell": 1}}, "all methods": {"on_each_member's_sign": {"agree": 2, "disagree": 0}, "on_each_pair's_order": {"agree": 0, "disagree": 0, "too_close_to_tell": 1}}, "HSE06-D3(BJ) against r²SCAN+rVV10": {"on_each_member's_sign": {"agree": 2, "disagree": 0}, "on_each_pair's_order": {"agree": 0, "disagree": 0, "too_close_to_tell": 1}, "mean_difference": 0.04, "mean_absolute_difference_as_percent_of_the_mean_size": 6.8, "mean_absolute_difference_in_changes_between_members_as_percent_of_their_mean_size": 66.7}, "rev-vdW-DF2 against r²SCAN+rVV10": {"on_each_member's_sign": {"agree": 2, "disagree": 0}, "on_each_pair's_order": {"agree": 1, "disagree": 0}, "mean_difference": 0.01, "mean_absolute_difference_as_percent_of_the_mean_size": 3.4, "mean_absolute_difference_in_changes_between_members_as_percent_of_their_mean_size": 44.4}, "RPBE against r²SCAN+rVV10": {"on_each_member's_sign": {"agree": 2, "disagree": 0}, "on_each_pair's_order": {"agree": 0, "disagree": 0, "too_close_to_tell": 1}, "mean_difference": 0.075, "mean_absolute_difference_as_percent_of_the_mean_size": 12.8, "mean_absolute_difference_in_changes_between_members_as_percent_of_their_mean_size": 77.8}}}, {"quantity": "the largest rise on the whole way from the reactants to the products, any desorption included, in eV", "methods_and_checks": ["Plane-wave PAW DFT on slabs in VASP 6.6.1, with no zero-point terms. A learned potential proposed the structures, r²SCAN+rVV10 converged them, and any other method is a single point on those. This sort of step hasn't been checked against measurements. Where 17 of our saddles' energies from the gas were set against experiments, mostly for small molecules on silicon and metals, r²SCAN+rVV10 was off by 0.38 eV on average (70% of their mean size), and too low in 16. On the same structures the error was 0.30 eV (55%) in rev-vdW-DF2, 0.28 eV (51%) in RPBE. These checks, and any counts of repeated searches, are from calculations in our DFT code, another code. On our DFT code's structures for 81 cases, VASP's barriers and energies differed from that code's by a mean 0.016 eV in r²SCAN+rVV10 (1.4% of their mean size), by 0.009 eV or less in HSE06-D3(BJ) and RPBE (under 1%), and by 0.031 eV in rev-vdW-DF2 (3%). In the 38 quickest of 64 cases that were repeated whole, r²SCAN+rVV10's values differed by a median 0.013 eV (1%). But three of those searches ended with another path or site, and had values up to fourfold, or 1.5 eV, apart. RPBE has no dispersion term, so can put a state that dispersion binds, as it does a large adsorbed molecule, far too high. The methods' agreement is therefore also counted without it."], "members": [{"member": "La", "r²SCAN+rVV10": 1.55, "HSE06-D3(BJ)": 1.53, "rev-vdW-DF2": 1.49, "RPBE": 1.14}, {"member": "Y", "r²SCAN+rVV10": 1.63, "HSE06-D3(BJ)": 1.51, "rev-vdW-DF2": 1.49, "RPBE": 0.98}], "agreement": {"margin": 0.03, "all methods but RPBE": {"on_each_member's_sign": {"agree": 2, "disagree": 0}, "on_each_pair's_order": {"agree": 0, "disagree": 0, "too_close_to_tell": 1}}, "all methods": {"on_each_member's_sign": {"agree": 2, "disagree": 0}, "on_each_pair's_order": {"agree": 0, "disagree": 1}}, "HSE06-D3(BJ) against r²SCAN+rVV10": {"on_each_member's_sign": {"agree": 2, "disagree": 0}, "on_each_pair's_order": {"agree": 0, "disagree": 0, "too_close_to_tell": 1}, "mean_difference": -0.07, "mean_absolute_difference_as_percent_of_the_mean_size": 4.4, "mean_absolute_difference_in_changes_between_members_as_percent_of_their_mean_size": 125.0}, "rev-vdW-DF2 against r²SCAN+rVV10": {"on_each_member's_sign": {"agree": 2, "disagree": 0}, "on_each_pair's_order": {"agree": 0, "disagree": 0, "too_close_to_tell": 1}, "mean_difference": -0.1, "mean_absolute_difference_as_percent_of_the_mean_size": 6.3, "mean_absolute_difference_in_changes_between_members_as_percent_of_their_mean_size": 100.0}, "RPBE against r²SCAN+rVV10": {"on_each_member's_sign": {"agree": 2, "disagree": 0}, "on_each_pair's_order": {"agree": 0, "disagree": 1}, "mean_difference": -0.53, "mean_absolute_difference_as_percent_of_the_mean_size": 33.3, "mean_absolute_difference_in_changes_between_members_as_percent_of_their_mean_size": 300.0}}}, {"quantity": "the reaction energy, in eV", "methods_and_checks": ["Plane-wave PAW DFT on slabs in VASP 6.6.1, with no zero-point terms. A learned potential proposed the structures, r²SCAN+rVV10 converged them, and any other method is a single point on those. This sort of step hasn't been checked against measurements. Where 17 of our saddles' energies from the gas were set against experiments, mostly for small molecules on silicon and metals, r²SCAN+rVV10 was off by 0.38 eV on average (70% of their mean size), and too low in 16. On the same structures the error was 0.30 eV (55%) in rev-vdW-DF2, 0.28 eV (51%) in RPBE. These checks, and any counts of repeated searches, are from calculations in our DFT code, another code. On our DFT code's structures for 81 cases, VASP's barriers and energies differed from that code's by a mean 0.016 eV in r²SCAN+rVV10 (1.4% of their mean size), by 0.009 eV or less in HSE06-D3(BJ) and RPBE (under 1%), and by 0.031 eV in rev-vdW-DF2 (3%). In the 38 quickest of 64 cases that were repeated whole, r²SCAN+rVV10's values differed by a median 0.013 eV (1%). But three of those searches ended with another path or site, and had values up to fourfold, or 1.5 eV, apart. RPBE has no dispersion term, so can put a state that dispersion binds, as it does a large adsorbed molecule, far too high. The methods' agreement is therefore also counted without it."], "members": [{"member": "La", "r²SCAN+rVV10": 1.1, "HSE06-D3(BJ)": 1.06, "rev-vdW-DF2": 1.09, "RPBE": 0.87}, {"member": "Y", "r²SCAN+rVV10": 1.19, "HSE06-D3(BJ)": 1.07, "rev-vdW-DF2": 1.17, "RPBE": 0.81}], "agreement": {"margin": 0.03, "all methods but RPBE": {"on_each_member's_sign": {"agree": 2, "disagree": 0}, "on_each_pair's_order": {"agree": 0, "disagree": 0, "too_close_to_tell": 1}}, "all methods": {"on_each_member's_sign": {"agree": 2, "disagree": 0}, "on_each_pair's_order": {"agree": 0, "disagree": 1}}, "HSE06-D3(BJ) against r²SCAN+rVV10": {"on_each_member's_sign": {"agree": 2, "disagree": 0}, "on_each_pair's_order": {"agree": 0, "disagree": 0, "too_close_to_tell": 1}, "mean_difference": -0.08, "mean_absolute_difference_as_percent_of_the_mean_size": 7.0, "mean_absolute_difference_in_changes_between_members_as_percent_of_their_mean_size": 88.9}, "rev-vdW-DF2 against r²SCAN+rVV10": {"on_each_member's_sign": {"agree": 2, "disagree": 0}, "on_each_pair's_order": {"agree": 1, "disagree": 0}, "mean_difference": -0.015, "mean_absolute_difference_as_percent_of_the_mean_size": 1.3, "mean_absolute_difference_in_changes_between_members_as_percent_of_their_mean_size": 11.1}, "RPBE against r²SCAN+rVV10": {"on_each_member's_sign": {"agree": 2, "disagree": 0}, "on_each_pair's_order": {"agree": 0, "disagree": 1}, "mean_difference": -0.305, "mean_absolute_difference_as_percent_of_the_mean_size": 26.6, "mean_absolute_difference_in_changes_between_members_as_percent_of_their_mean_size": 166.7}}}]}